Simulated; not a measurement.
{"formula": "ZrTe", "space_group": "P-6m2", "property": "band gap", "method": {"name": "HSE06, without phonons or spin–orbit coupling, but for the values that name the coupling", "program": "dft", "known_error": "In our tests HSE06 closed several narrow gaps, of up to 0.3 eV, and an optical one of 0.75 eV. A zero can also be false where the real crystal has a lower symmetry."}, "notes": ["The calculation keeps the crystal's symmetry, so it could miss a gap that needs orbitals or charges to order, or atoms to pair."], "caution": "The crystal's structure or ground state is in some doubt; see the notes after the results.", "values": {"band_gap_eV": 0.0, "band_gap_with_spin_orbit_eV": 0.0}, "structure": {"cell": {"a": 3.806, "c": 3.869}, "sites": [["Zr", "1a", 0, 0, 0], ["Te", "1d", "1/3", "2/3", 0.5]], "relaxed_in": "r²SCAN", "starting_structure": "a measured one from the Crystallography Open Database"}, "ground_state": {"method": "r²SCAN", "program": "dft", "energy_above_hull_meV_per_atom": 0, "band_gap_eV": 0.0, "band_gap_with_spin_orbit_eV": 0.0, "magnetic_order": "none"}, "notes_on_the_results": {"notes": ["The valence and conduction bands overlap, by at least 0.24 eV.", "When HSE06 is made self-consistent with spin–orbit coupling, any gap is still under 0.05 eV.", "The remaining notes are on the crystal's structure and ground state.", "The ground state's bands, in r²SCAN, touch or overlap only slightly, and that functional can close a real gap."]}, "run_times": {"this_property": ["HSE06 single point with band energies (2 atoms, 7×7×7 k-mesh, bands at 7 k-points): 23 s on 16 vCPUs (Intel Xeon).", "HSE06+SOC single point with band energies (2 atoms, 7×7×7 k-mesh, bands at 1 k-point): 52 s on 16 vCPUs (Intel Xeon).", "Together these used 20 vCPU-minutes."]}}